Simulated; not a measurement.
{"title": "Later ligand exchange, on hydroxylated α-Al₂O₃(0001), with 15.3 bridging OH per nm²: first AlH₃(NEtMe₂) binds at O–H and loses H as H₂; and in this step the grafted group loses H as H₂ to another O–H", "sort": "later ligand exchange", "process": "Steps of this sort occur in a precursor's half-cycle of atomic layer deposition. These molecules and this surface are one of many combinations that were calculated for comparison, and need not be a working process.", "equation": "O–H* + O–AlH₂(NEtMe₂)* → (O)₂AlH(NEtMe₂)* + H₂", "notation": "A star marks what is bound to the surface. The atoms before a grafted atom count the surface's hydrogens that its ligands have taken, and it may be bonded to more. NEtMe₂ is ethyldimethylamine.", "surface": "hydroxylated α-Al₂O₃(0001), with 15.3 bridging OH per nm², carrying the product of O–H* + AlH₃(NEtMe₂) → O–AlH₂(NEtMe₂)* + H₂. Its Al atom is bonded to one O and one OH of the face's own", "molecules": ["AlH₃(NEtMe₂), (ethyldimethylamine)trihydridoaluminium (DMEAA)", "H₂, hydrogen"], "series": [{"series": "on several surfaces: first AlH₃(NEtMe₂) binds at X–H and loses H as H₂; and in this step the grafted group loses H as H₂ to another X–H", "what_changes": "the surface", "here": "hydroxylated α-Al₂O₃(0001), with 15.3 bridging OH per nm²"}, {"series": "on hydroxylated α-Al₂O₃(0001), with 15.3 bridging OH per nm²: first a precursor of Al binds at O–H and loses H as H₂; and in this step the grafted group loses H as H₂ to another O–H", "what_changes": "the rest of the precursor", "here": "AlH₃(NEtMe₂)"}, {"series": "on hydroxylated α-Al₂O₃(0001), with 15.3 bridging OH per nm²: AlH₃(NEtMe₂) loses one H after another, the first as it arrives from the gas", "what_changes": "the number of ligands already lost", "here": 1}], "method": {"slab": "The slab was cut from the bulk crystal, with 4 Al–O₃–Al layers, of which the lowest is held. Each outer Al was replaced by three H. Its back is bare and relaxed. The cell has r²SCAN+rVV10's own lattice constants. For this record DFT relaxed all but the 35 held atoms of the slab's 172 (Al₅₀C₄H₃₃NO₈₄), in a periodic cell of 12.58 by 12.58 Å at 120° (1.37 nm²) that is 25 Å high. Any DFT that went into making the slab beforehand, as for its lattice constants, was done in our DFT code, another plane-wave PAW code.", "dft": "Plane-wave PAW DFT in VASP 6.6.1, with a cutoff of 500 eV, the Γ point alone, Gaussian smearing of 0.01 eV and a dipole correction. Each gas is one molecule in a box, at the same cutoff. The PAW datasets are VASP's Al, C_GW_new, H_GW, N_GW_new and O_GW_new, whose projectors are applied in real space on slabs. Structures were converged on r²SCAN+rVV10's own forces, to 0.03 eV/Å unless a doubt says otherwise, by our optimiser, in which a learned potential only chooses the next point. Each energy is then a single point from a fresh start, with its total moment held at a whole number. Where a closed shell on a slab had orbitals that polarise easily, or a narrow gap, a start with opposed moments was tried too, and a triplet if that won, if the gap was narrow or, in r²SCAN+rVV10, if one atom had filled and empty levels close together. A molecule with a small gap was tried at other total moments. Other methods began from r²SCAN+rVV10's moments, and on a slab kept an open shell's total. The lowest state is given, and that search can miss a lower one. The values in HSE06-D3(BJ), rev-vdW-DF2 and RPBE are such single points on r²SCAN+rVV10's structures, and not those methods' own minima or saddles. RPBE has no dispersion term, so can put a state that dispersion binds, as it does a large adsorbed molecule, far too high. Short launches in RPBE start each run, seed its spins, and print the charges of r²SCAN+rVV10's orbitals, which they then hold still. Their energies and forces, of which VASP can warn, aren't used.", "search": "Paths were searched with the potential PET-MAD (PET-MAD-S 1.6, learned from r²SCAN without spin), with D3(BJ) added. From 18 choices of reacting atoms it relaxed 224 poses with the bonds half made, tried to climb from 32 of them to saddles, and drove the bonds from 20 other starts, and found 47 paths, repeats included. The choices were of these sorts: at an OH bonded to three Al, with that group's own hydrogen; at an OH bonded to two Al, with that group's own hydrogen; at an OH bonded to three Al, with the proton of a neighbour, an OH bonded to two Al; at an OH bonded to two Al, with the proton of a neighbour, an OH bonded to two Al. A second learned potential made 192 further searches for saddles. 8 of the lowest paths were then tried in DFT. The record gives one that runs downhill from the gas if there is one, and otherwise the lowest, preferring those without side reactions. Each saddle has a negative curvature in DFT, and was followed down on both sides. A lower path, or another reaction altogether, may exist.", "zero_point_terms": "They are harmonic, from the vibrations of 11 atoms at and around the reacting bonds, with all the others held. Each is for r²SCAN+rVV10's own states, and needn't suit a method whose value is between others. DFT's are from central differences of 0.03 Å, which soften the turning of an X–H, so that a free H₂'s or HF's reads up to about 200i cm⁻¹. "}, "known_errors": ["This sort of step missed our check against measurements. Against 4 measured apparent activation energies, of silanes with silica's OH and of water with Al–CH₃, with zero-point terms added, r²SCAN+rVV10 was off by 0.27 eV on average (31% of their mean size), and too low in 2. On the same structures the error was 0.26 eV (30%) in HSE06-D3(BJ), 0.28 eV (33%) in rev-vdW-DF2, 0.48 eV (56%) in RPBE. Of 5 differences over 0.3 eV between those cases, r²SCAN+rVV10 had the right sign in 3, and was off by 0.45 eV (55%) on average. One reference was measured in supercritical CO₂, and one is our slope through two measured rates. No barrier of a metal precursor, or on a nitride, was checked. As a rough test of energies, one molecule's ligand exchanges in r²SCAN+rVV10 released this share of a whole cycle's measured heat, which includes the film's condensation: 72% for Al₂O₃. These checks, and any counts of repeated searches, are from calculations in our DFT code, another code. On our DFT code's structures for 81 cases, VASP's barriers and energies differed from that code's by a mean 0.016 eV in r²SCAN+rVV10 (1.4% of their mean size), by 0.009 eV or less in HSE06-D3(BJ) and RPBE (under 1%), and by 0.031 eV in rev-vdW-DF2 (3%). In the 38 quickest of 64 cases that were repeated whole, r²SCAN+rVV10's values differed by a median 0.013 eV (1%). But three of those searches ended with another path or site, and had values up to fourfold, or 1.5 eV, apart.", "In 97 random steps of this kind, searched with one potential, a second search with twice the tries found a path more than 0.1 eV lower, or one with no barrier, in 16, where barriers averaged 0.9 eV. Three slower ones hadn't ended, and neither search can find a mechanism that wasn't among its routes.", "In our DFT code, a finer k-mesh moved barriers and reaction energies by under 0.01 eV on average (under 1%), and by 0.17 eV at most.", "Energies are electronic ones, extrapolated to no smearing, with no zero-point, thermal or entropy terms and no spin–orbit coupling. They hold for this slab and coverage, and the slab's size wasn't varied for this case."], "reacting_bonds": {"site_and_mechanism": "at an OH bonded to three Al, with the proton of a neighbour, an OH bonded to two Al", "bonds_to_form": ["H140–H155"], "bonds_to_break": ["O121–H140", "Al154–H155"]}, "outcome": "One saddle was found on the path.", "values": [{"quantity": "barrier", "definition": "The energy of the saddle less that of the surface before the step. The path itself starts 0.14 eV above the latter, and no barrier between those two was calculated.", "eV": {"r²SCAN+rVV10": 0.53, "HSE06-D3(BJ)": 0.63, "rev-vdW-DF2": 0.54, "RPBE": 0.69}, "agreement": "The slab's 3 methods with dispersion span 0.10 eV, or 19% of r²SCAN+rVV10's value.", "zero_point_term_to_add_eV": {"r²SCAN+rVV10": -0.13}}, {"quantity": "reverse barrier", "definition": "The energy of the saddle less that of the path's end.", "eV": {"r²SCAN+rVV10": 0.93, "HSE06-D3(BJ)": 0.96, "rev-vdW-DF2": 1.0, "RPBE": 1.21}, "agreement": "The slab's 3 methods with dispersion span 0.07 eV, or 8% of r²SCAN+rVV10's value.", "zero_point_term_to_add_eV": {"r²SCAN+rVV10": 0.05}}, {"quantity": "reaction energy", "definition": "The energy of the products apart less that of the surface before the step. It's negative where the step releases energy. The surface after was relaxed from this path's end, and may not be in its lowest form.", "eV": {"r²SCAN+rVV10": -0.31, "HSE06-D3(BJ)": -0.22, "rev-vdW-DF2": -0.36, "RPBE": -0.54}, "agreement": "The slab's 3 methods with dispersion agree on the sign, and span 0.14 eV, or 45% of r²SCAN+rVV10's value. RPBE, without dispersion, has the same sign as r²SCAN+rVV10.", "zero_point_term_to_add_eV": {"r²SCAN+rVV10": -0.25}}, {"quantity": "reaction energy before anything leaves", "definition": "The energy of the path's end less that of the surface before the step.", "eV": {"r²SCAN+rVV10": -0.4, "HSE06-D3(BJ)": -0.33, "rev-vdW-DF2": -0.46, "RPBE": -0.52}, "agreement": "The slab's 3 methods with dispersion agree on the sign, and span 0.13 eV, or 32% of r²SCAN+rVV10's value. RPBE, without dispersion, has the same sign as r²SCAN+rVV10.", "zero_point_term_to_add_eV": {"r²SCAN+rVV10": -0.18}}, {"quantity": "desorption energy of what leaves", "definition": "The energy of the products apart less that of the path's end. It includes the surface's relaxation afterwards, and no barrier to it was searched for.", "eV": {"r²SCAN+rVV10": 0.09, "HSE06-D3(BJ)": 0.11, "rev-vdW-DF2": 0.09, "RPBE": -0.02}, "agreement": "The slab's 3 methods with dispersion agree on the sign, and span 0.02 eV.", "zero_point_term_to_add_eV": {"r²SCAN+rVV10": -0.07}}], "rate_constants": {"about": "log₁₀ of rates in s⁻¹ over one saddle at one site, by harmonic transition-state theory. Each takes its method's energies, and r²SCAN+rVV10's quantum vibrations of the atoms that the zero-point terms cover, with those under 50 cm⁻¹ raised to that. The spread is that of the methods with dispersion. It isn't the whole error, since tunnelling, other paths, anharmonic motion and the other atoms' entropy are left out. None is given where a barrier is too low for the theory, or from a molecule that the method binds by under 3kT. They haven't been checked against measurements, and aren't rates of growth or etching.", "tables": [{"of": "From the surface before the step over the saddle.", "rates": [{"celsius": 100, "log10_per_second": {"r²SCAN+rVV10": 7.4, "HSE06-D3(BJ)": 5.9, "rev-vdW-DF2": 7.2, "RPBE": 5.2}, "spread_in_decades": 1.5}, {"celsius": 200, "log10_per_second": {"r²SCAN+rVV10": 8.6, "HSE06-D3(BJ)": 7.5, "rev-vdW-DF2": 8.4, "RPBE": 6.8}, "spread_in_decades": 1.1}, {"celsius": 300, "log10_per_second": {"r²SCAN+rVV10": 9.4, "HSE06-D3(BJ)": 8.4, "rev-vdW-DF2": 9.3, "RPBE": 7.9}, "spread_in_decades": 1.0}, {"celsius": 400, "log10_per_second": {"r²SCAN+rVV10": 9.9, "HSE06-D3(BJ)": 9.1, "rev-vdW-DF2": 9.8, "RPBE": 8.7}, "spread_in_decades": 0.8}]}]}, "notes": ["A separate search over sites and conformers found no product of this equation alone that lies more than 0.05 eV below this path's.", "HSE06-D3(BJ)'s exact exchange is on VASP's coarser grid (PRECFOCK = Fast). "], "states": {"about": "All of these are r²SCAN+rVV10's, unless a key names another method. An atom's number is its place in the cell, and a bonded neighbour is any atom within about 1.3 times the sum of the covalent radii, which at a saddle can be a mere contact. Energies count from the surface before the step, with any arriving gas far away. An imaginary wavenumber is from DFT's curvature along a direction that the optimiser's model gave, so its size is roughly a lower limit. Stiff vibrations are the harmonic ones above 1300 cm⁻¹, of the atoms around the reacting bonds alone. A slab's gap and edges are those of the whole thin slab at its k-points, surface states and underside included, so they aren't the material's own. Where a molecule has no bound empty level, its LUMO is a state of its box. The dipole is the whole cell's, and is positive where its positive end is on top. Bader's charges are from VASP's smooth valence density, in basins that critic2 found, and in tests lay up to 0.23 e from those of our DFT code (about 6% of Si's, and 10% of H's). ", "in_order": [{"state": "the surface before the step", "is": "a minimum", "energy_eV": 0.0, "lengths_Å": {"H140–H155": 1.58, "O121–H140": 0.98, "Al154–H155": 1.63}, "stiff_vibrations_per_cm": [1697, 1737, 3388, 3419], "bonded_neighbours_Å": {"O121": "H140 0.98, Al107 1.81, Al100 1.91", "H140": "O121 0.98", "Al154": "H156 1.62, H155 1.63, O114 1.79, O128 2.01, N159 2.17", "H155": "Al154 1.63"}, "bader_charges_e": {"O121": -1.51, "H140": 0.64, "Al154": 2.36, "H155": -0.72}, "gap_eV": {"r²SCAN+rVV10": 5.02, "HSE06-D3(BJ)": 5.66}, "band_edges_from_the_vacuum_eV": {"r²SCAN+rVV10": {"highest_filled": -5.55, "lowest_empty": -0.52}, "HSE06-D3(BJ)": {"highest_filled": -6.3, "lowest_empty": -0.63}}, "dipole_e_Å": 0.86}, {"state": "the path's start", "is": "a minimum", "energy_eV": 0.14, "lengths_Å": {"H140–H155": 1.58, "O121–H140": 0.98, "Al154–H155": 1.64}}, {"state": "the saddle", "is": "a saddle", "energy_eV": 0.53, "lengths_Å": {"H140–H155": 1.04, "O121–H140": 1.21, "Al154–H155": 1.84}, "angles_deg": {"O121–H140–H155": 152, "Al154–H155–H140": 75}, "imaginary_wavenumber_per_cm": 982, "stiff_vibrations_per_cm": [1659, 1712, 1783, 3450], "bonded_neighbours_Å": {"O121": "H140 1.21, Al107 1.84, Al100 1.97, Al154 2.04", "H140": "O121 1.21, Al154 1.86", "Al154": "H156 1.63, H155 1.84, H140 1.86, O114 1.79, O128 1.98, O121 2.04, N159 2.18", "H155": "Al154 1.84"}, "bader_charges_e": {"O121": -1.53, "H140": 0.42, "Al154": 2.41, "H155": -0.54}, "gap_eV": {"r²SCAN+rVV10": 4.66, "HSE06-D3(BJ)": 5.12}, "dipole_e_Å": 0.84}, {"state": "the path's end", "is": "a minimum", "energy_eV": -0.4, "lengths_Å": {"H140–H155": 0.75, "O121–H140": 3.82, "Al154–H155": 4.5}, "stiff_vibrations_per_cm": [1809, 3486, 4287], "bonded_neighbours_Å": {"O121": "Al154 1.77, Al107 1.80, Al100 1.98", "H140": "H155 0.75", "Al154": "H156 1.60, O121 1.77, O114 1.77, O128 2.03, N159 2.27", "H155": "H140 0.75"}, "bader_charges_e": {"O121": -1.64, "H140": 0.05, "Al154": 2.4, "H155": -0.05}, "gap_eV": {"r²SCAN+rVV10": 4.91, "HSE06-D3(BJ)": 5.53}, "dipole_e_Å": 0.96, "other_bonds_since_the_reactants": "O121–Al154 formed"}, {"state": "the surface after the step", "is": "a minimum", "stiff_vibrations_per_cm": [1809, 3485], "bonded_neighbours_Å": {"O121": "Al154 1.77, Al107 1.80, Al100 1.98", "Al154": "H156 1.60, O121 1.77, O114 1.77, O128 2.02, N159 2.27"}, "bader_charges_e": {"O121": -1.64, "Al154": 2.4}, "gap_eV": {"r²SCAN+rVV10": 4.83, "HSE06-D3(BJ)": 5.45}, "band_edges_from_the_vacuum_eV": {"r²SCAN+rVV10": {"highest_filled": -5.3, "lowest_empty": -0.48}, "HSE06-D3(BJ)": {"highest_filled": -6.05, "lowest_empty": -0.6}}, "dipole_e_Å": 0.96, "other_bonds_since_the_reactants": "O121–Al154 formed"}, {"state": "the leaving gas", "is": "a molecule of H₂", "lengths_Å": {"H140–H155": 0.74}, "stiff_vibrations_per_cm": [4375], "bonded_neighbours_Å": {"H140": "H155 0.74", "H155": "H140 0.74"}, "bader_charges_e": {"H140": -0.03, "H155": 0.03}, "homo_lumo_gap_eV": {"r²SCAN+rVV10": 10.86, "HSE06-D3(BJ)": 11.46}}]}, "structures": {"about": "Positions in Å of the reacting groups and the atoms that hold them, with the vacuum along +z. The slab is periodic in its plane, so two bonded atoms may be printed a cell apart. The minima and saddles are r²SCAN+rVV10's.", "the path's start": "Al100 1.77 5.21 11.35; Al107 -0.92 4.67 11.71; O114 1.64 6.56 12.72; O121 0.64 4.19 12.50; O128 3.26 4.68 12.66; H140 0.92 4.02 13.42; Al154 2.29 5.66 14.12; H155 1.83 4.20 14.70; H156 3.56 6.30 14.88; N159 0.87 6.32 15.71", "the saddle": "Al100 1.77 5.23 11.30; Al107 -0.87 4.67 11.75; O114 1.59 6.61 12.63; O121 0.68 4.33 12.67; O128 3.19 4.66 12.64; H140 1.11 3.74 13.64; Al154 1.88 5.41 13.92; H155 1.64 3.69 14.54; H156 3.05 5.94 14.91; N159 0.42 5.80 15.50", "the path's end": "Al100 1.76 5.20 11.29; Al107 -0.85 4.67 11.75; O114 1.62 6.60 12.72; O121 0.66 4.30 12.66; O128 3.17 4.65 12.60; H140 0.69 1.21 14.91; Al154 1.65 5.22 13.82; H155 1.09 1.09 15.52; H156 2.53 4.69 15.05; N159 0.23 5.83 15.49"}, "run_times": ["search for the lowest product with the learned potential PET-MAD and D3(BJ), 2 runs (172 to 174 atoms): 677 to 769 s each on 16 vCPUs (AMD EPYC).", "first guesses at the step's saddles with the learned potential PET-MAD and D3(BJ), 2 runs (172 to 174 atoms): 546 to 1,193 s each on 16 vCPUs (AMD EPYC).", "relaxations with a learned potential, and not DFT, 2 runs (170 to 172 atoms): 26 to 48 s each on one shared H100.", "checks of the proposed structures with the learned potential PET-MAD and D3(BJ), 3 runs (172 to 174 atoms): 37 to 178 s each on 8 vCPUs (AMD EPYC, Intel Xeon).", "r²SCAN+rVV10 relaxation in VASP, with the learned potential PET-MAD choosing the steps, 11 runs (154 to 172 atoms): 441 to 818 s each on 32 vCPUs (AMD EPYC, Intel Xeon).", "r²SCAN+rVV10 single point in VASP, after a rough start in RPBE, 14 runs (154 to 172 atoms): 283 to 648 s each on 32 vCPUs (AMD EPYC, Intel Xeon).", "r²SCAN+rVV10 relaxation of a molecule in VASP, with the learned potential PET-MAD choosing the steps, 2 runs (2 to 20 atoms): 62 to 1,110 s each on 8 vCPUs (AMD EPYC).", "r²SCAN+rVV10 single point of a molecule in VASP, after a rough start in RPBE, 2 runs (2 to 20 atoms): 111 to 174 s each on 8 vCPUs (AMD EPYC).", "search for the step's paths with the learned potential PET-MAD and D3(BJ) (172 atoms): 5,426 s on 16 vCPUs (Intel Xeon).", "searches for saddles and their ends with a learned potential, and not DFT, 3 runs (172 atoms): 28 to 185 s each on one shared H100.", "turning groups about their bonds, with no energies: 4 s on 4 vCPUs (AMD EPYC).", "r²SCAN+rVV10 search for saddles and their ends in VASP, with the learned potential PET-MAD choosing the steps (172 atoms): 7,795 s on 32 vCPUs (AMD EPYC).", "rev-vdW-DF2 single point of a molecule in VASP, after a rough start in RPBE (2 atoms): 30 s on 8 vCPUs (AMD EPYC).", "RPBE single point of a molecule in VASP, after a rough start in RPBE (2 atoms): 19 s on 8 vCPUs (AMD EPYC).", "HSE06-D3(BJ) single point of a molecule in VASP, after a rough start in RPBE (2 atoms): 25 s on 8 vCPUs (AMD EPYC).", "rev-vdW-DF2 single point in VASP, after a rough start in RPBE, 4 runs (170 to 172 atoms): 250 to 409 s each on 16 vCPUs (AMD EPYC).", "RPBE single point in VASP, after a rough start in RPBE, 4 runs (170 to 172 atoms): 255 to 356 s each on 16 vCPUs (AMD EPYC).", "HSE06-D3(BJ) single point in VASP, after a rough start in RPBE, 4 runs (170 to 172 atoms): 954 to 1,100 s each on 32 vCPUs (AMD EPYC, Intel Xeon).", "r²SCAN+rVV10 force constants by finite differences in VASP, 4 runs (170 to 172 atoms): 4,626 to 7,563 s each on 32 vCPUs (AMD EPYC, Intel Xeon).", "r²SCAN+rVV10 force constants by finite differences in VASP (2 atoms): 199 s on 8 vCPUs (AMD EPYC)."]}